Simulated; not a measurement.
{"formula": "TiO2", "space_group": "P4_2/mnm", "property": "the elastic constants, and the bulk, shear and Young's moduli, in HSE06", "method": {"name": "small strains in HSE06, starting from the crystal as relaxed in HSE06", "program": "dft", "run_in": "HSE06", "as_run": ["The DFT code strained the relaxed crystal in HSE06. Its stresses are corrected for a coarse k-mesh by runs of r²SCAN."], "in_general": "The crystal is relaxed in HSE06, with D3 dispersion if its ground state is in HSE06+D3 or has layers, chains or molecules, and strained slightly along each independent direction, in its magnetic order. Each cell's atoms are relaxed on a coarse k-mesh, and r²SCAN's change of stress on a fine one corrects for that, except in magnetic, correlated or nearly gapless insulators. The moduli are Hill's means at 0 K. The DFT code relaxes the crystal and each strained cell's atoms, and gives the stresses. Our own scripts combine them and fit the constants."}, "notes": ["The DFT code strained the relaxed crystal in HSE06. Its stresses are corrected for a coarse k-mesh by runs of r²SCAN."], "values": {"bulk_modulus_in_HSE06_in_GPa": 241, "shear_modulus_in_HSE06_in_GPa": 127, "Young's_modulus_in_HSE06_in_GPa": 324}, "structure": {"cell": {"a": 4.581, "c": 2.944}, "sites": [["Ti", "2a", 0, 0, 0], ["O", "4f", 0.3053, 0.3053, 0]], "relaxed_in": "HSE06", "starting_structure": "a measured one from the Crystallography Open Database"}, "notes_on_the_results": {"notes": ["Elastic constants in GPa (atoms relaxed under strains of about 1%, x along a and y in the plane of a and b): C₁₁ = 302, C₁₂ = 195, C₁₃ = 172, C₃₃ = 541, C₄₄ = 133, C₆₆ = 243.", "A polycrystal, by Hill's mean: bulk modulus 241 GPa, shear modulus 127 GPa, Young's modulus 324 GPa, Poisson's ratio 0.28.", "Held at the hybrid's lattice and not its own, and with its atoms relaxed, r²SCAN gives a bulk modulus of 246 GPa and a shear modulus of 120 GPa."]}, "run_times": {"this_calculation": ["r²SCAN relaxation in a fixed cell for the elastic constants, 5 runs (6 atoms, 300 k-points): from 7 s (3 steps) to 14 s (4 steps) on 4 vCPUs (AMD EPYC), summing to 57 s.", "HSE06 relaxation in a fixed cell for the elastic constants, 4 runs (6 atoms, 108 k-points): from 27 s to 1.9 min (both of those: 3 steps) on 16 vCPUs (Intel Xeon), summing to 5.2 min.", "r²SCAN single point for the elastic constants, 8 runs (6 atoms): from 2 s (108 k-points) to 5 s (300 k-points) on 4 vCPUs (Intel Xeon), summing to 25 s.", "Together these used 89 vCPU-minutes."]}}